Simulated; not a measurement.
{"formula": "HoRhGe", "space_group": "Pnma", "property": "electric field gradients and quadrupole couplings", "method": {"name": "r²SCAN", "program": "our DFT code", "known_error": "In our tests on 74 crystals, 83 quadrupole couplings of various elements lay typically 10% from the measured ones, and within 25% four times in five, though small ones can be far off."}, "notes": ["The gradients are for atoms at rest. Vzz is the tensor's principal value of largest size. A coupling is the size of eQVzz/h, for the isotope's tabulated quadrupole moment Q (Stone, IAEA, INDC(NDS)-0833, 2021).", "In our tests on five metals of lanthanides with 4f in the core, each relaxed in both codes, our DFT code's and VASP's gradients at atoms other than the lanthanide and Pt differed by up to a quarter, and small ones and their asymmetries by more.", "Any hyperfine field from the 4f moments of Ho is left out.", "The remaining notes are on the crystal's structure and ground state.", "Ho is calculated as trivalent, with its 4f electrons held in the core, so their moment and levels are left out. Its PAW file is pslibrary's, regenerated with an added f projector that was set by agreement with VASP."], "caution": "Some of these results are doubtful; see the notes after them.", "structure": {"cell": {"a": 6.877, "b": 4.278, "c": 7.493}, "sites": [["Ho", "4c", 0.0021, 0.25, 0.1964], ["Rh", "4c", 0.1549, 0.25, 0.5679], ["Ge", "4c", 0.2883, 0.25, 0.8953]], "relaxed_in": "r²SCAN", "starting_structure": "a calculated one from the Materials Project"}, "values": {"sites": {"Ho": {"Vzz_1e21_V_per_m2": null}, "Rh": {"Vzz_1e21_V_per_m2": 5.23, "asymmetry": 0.46}, "Ge": {"Vzz_1e21_V_per_m2": 3.67, "asymmetry": 0.47, "Vzz_axis": "at 68° to its shortest bond (to Rh)", "isotope": "73Ge", "quadrupole_coupling_size_MHz": 17.4, "highest_NQR_line_MHz": 2.85}}}, "ground_state": {"method": "r²SCAN", "program": "our DFT code", "energy_above_hull_meV_per_atom": 0, "magnetic_order_without_4f_moments": "none"}, "notes_on_the_results": {"notes": ["In 10²¹ V/m², Vzz comes out as +7.06 (asymmetry 0.83) at Ho. That isn't given as a value, since the 4f electrons are frozen as a round shell, which leaves out their own gradient.", "By Löwdin's projections, Ge's p orbital along the axis of Vzz holds 1.00 electrons, and the two across it 1.04 each on average. These counts move charge from anions to cations, so they compare only between sites with like neighbours, and to about 0.03 electron. In our tests an imbalance of under 0.2 electron followed the gradient poorly.", "At Rh, a coarser mesh of k-points may change the gradient by up to a quarter, or by 0.04 × 10²¹ V/m² where it is small.", "Where the asymmetry is near 1, Vzz's sign and axis say little."]}, "run_times": {"this_property": ["Our DFT code, r²SCAN single point with electric field gradients (12 atoms, 840 k-points): 19 s on 16 vCPUs (AMD EPYC).", "Our DFT code, r²SCAN single point with electric field gradients (12 atoms, 400 k-points): 34 s on 4 vCPUs (AMD EPYC).", "Our DFT code, r²SCAN single point (12 atoms, 400 k-points): 52 s on 4 vCPUs (AMD EPYC).", "Together these used 11 vCPU-minutes."]}}